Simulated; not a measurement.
{"material": "amorphous HfSiO₄ on SiGe", "family": "amorphous insulators on silicon, germanium and other cubic channels", "design": {"channel": "SiGe", "host": "Si", "guest": "Hf", "share": 0.5, "nitrogen": 0}, "what": "one periodic stack of amorphous HfSiO₄ and SiGe(001), with two interfaces", "formula": "Hf21Ge44O100Si65", "method": "A stack is periodic, with two abrupt interfaces on SiGe(001), and has no native oxide, interlayer, hydrogen or fixed charge. The insulator has just enough extra anions to take the electrons of the faces' cut bonds. The channel is an unstrained, ordered cell of eight atoms, and not a random alloy. The insulator was melted and quenched between the faces by the learned potential PET-MAD, with every mass set to 25 u, under restraints that keep the channel whole, its back bonds free of anions, the anions apart and the film unpolarised. Then r²SCAN relaxed it for up to about eight steps at one k-point, with the channel's inner planes held, and lined up the two sides by the potentials at their atoms. The insulator's edges are medians over 6 cells of the glass alone, which PET-MAD quenched and r²SCAN relaxed. They are from PBE0 with 1/ε∞ of exact exchange, in one snapshot of PET-MAD's zero-point and 300 K vibrations. The channel's edges are HSE06's at r²SCAN's lattice, with the valence edge raised as spin–orbit coupling raises r²SCAN's. The code is our DFT code, but for the channel's lattice and spin–orbit shift and the glass's ε∞, which are VASP's.", "check_against_measurements": {"summary": "This method failed its check, against internal photoemission from one group on 12 channels and photoemission from seven groups on silicon. Between channels, a change in the insulator's conduction edge over the channel's valence edge was 0.68 eV off (root mean square), where 0.5 was allowed and predicting no change gives 0.70. A change of insulator was 0.69 eV off for electrons, against 0.64, and 0.87 for holes, against 0.92. Without silica, both were about twice as far off as predicting no change. Against internal photoemission, the conduction edges of insulators other than silica lay 0.5 eV too low on silicon, on average, and 0.5 eV too high on germanium. Barriers for holes were 0.7 eV too high on average, and Al₂O₃'s and HfO₂'s on silicon 0.9 to 2.3 eV too high. Nine of the alloy channels weren't compared, SiGe among them. The channel's gap, which the barrier for electrons subtracts, is unchecked, as are the density, the permittivity and the bonds.", "properties": {}}, "caveats": ["The potential feels no long-range field, and it sets where the ions near the interface end up, and so the interface's dipole. Melting eight pairs again in r²SCAN moved their mean barriers by up to 0.7 eV, and the standard errors leave that out.", "A stack has a gap if r²SCAN gives it over 0.3 eV at its one k-point. The others are averaged in, and the mean is unsound if they are the majority.", "By our own rule, a cell is partly crystallised if its cations' strongest Bragg peak is over half a perfect crystal's. Glassy ones have 0.15 to 0.4 of it, and some lie between.", "The hybrid's gaps of these glasses can miss those of real films by about 2 eV either way. Silica's is 9.9 eV against a measured 8.9 (Afanas'ev and Stesmans, 2000)."], "this_stack": {"electron_barrier_ev": 2.045, "hole_barrier_ev": 4.635, "r2scan_gap_at_one_k_point_ev": 1.144}, "mean_of_all_stacks": {"electron_barrier_ev": 2.623, "hole_barrier_ev": 4.057, "percent_with_a_gap": 90.0}, "partly_crystallised": false, "strongest_bragg_peak_of_the_cations": 0.162, "mean_atom_of_the_channel_faces": {"bonds_to_insulator_anions": 2.062, "bonds_to_insulator_cations": 0.0, "bonds_along_the_face": 0.0, "share_with_under_four_bonds": 0.0}, "largest_force_left_ev_angstrom": 0.091, "quench_ps": 14.1, "structure_from_learned_potential": {"lattice_angstrom": [[11.106, 0.0, 0.0], [0.0, 11.106, 0.0], [0.0, 0.0, 33.181]], "sites_fractional": [["Si", 0.9754, 0.9857, 0.4162], ["Ge", 0.2673, 0.2591, 0.4175], ["Si", 0.9918, 0.4668, 0.4173], ["Ge", 0.2745, 0.7721, 0.419], ["Si", 0.4934, 0.9744, 0.4199], ["Ge", 0.7664, 0.2725, 0.4184], ["Si", 0.4793, 0.4619, 0.4225], ["Ge", 0.7698, 0.7755, 0.4149], ["Si", 0.1254, 0.3685, 0.3744], ["Ge", 0.3907, 0.1205, 0.3785], ["Si", 0.1215, 0.8757, 0.3787], ["Ge", 0.3851, 0.6178, 0.3805], ["Si", 0.6187, 0.375, 0.3769], ["Ge", 0.8799, 0.1308, 0.3757], ["Si", 0.6202, 0.8724, 0.3741], ["Ge", 0.8905, 0.6235, 0.3793], ["Si", 0.004, 0.2488, 0.3333], ["Ge", 0.2483, 0.0031, 0.3369], ["Si", 0.0062, 0.7498, 0.3355], ["Ge", 0.2491, 0.5038, 0.3361], ["Si", 0.5046, 0.2483, 0.3348], ["Ge", 0.7464, 0.0036, 0.3351], ["Si", 0.5005, 0.744, 0.335], ["Ge", 0.7485, 0.5051, 0.337], ["Si", 0.1223, 0.125, 0.2929], ["Ge", 0.3778, 0.375, 0.2929], ["Si", 0.1223, 0.625, 0.2929], ["Ge", 0.3778, 0.875, 0.2929], ["Si", 0.6223, 0.125, 0.2929], ["Ge", 0.8778, 0.375, 0.2929], ["Si", 0.6223, 0.625, 0.2929], ["Ge", 0.8778, 0.875, 0.2929], ["Si", 0.0027, 0.0, 0.251], ["Ge", 0.2472, 0.25, 0.251], ["Si", 0.0027, 0.5, 0.251], ["Ge", 0.2472, 0.75, 0.251], ["Si", 0.5027, 0.0, 0.251], ["Ge", 0.7472, 0.25, 0.251], ["Si", 0.5027, 0.5, 0.251], ["Ge", 0.7472, 0.75, 0.251], ["Si", 0.1223, 0.375, 0.2092], ["Ge", 0.3778, 0.125, 0.2092], ["Si", 0.1223, 0.875, 0.2092], ["Ge", 0.3778, 0.625, 0.2092], ["Si", 0.6223, 0.375, 0.2092], ["Ge", 0.8778, 0.125, 0.2092], ["Si", 0.6223, 0.875, 0.2092], ["Ge", 0.8778, 0.625, 0.2092], ["Si", 0.0027, 0.25, 0.1674], ["Ge", 0.2472, 0.0, 0.1674], ["Si", 0.0027, 0.75, 0.1674], ["Ge", 0.2472, 0.5, 0.1674], ["Si", 0.5027, 0.25, 0.1674], ["Ge", 0.7472, 0.0, 0.1674], ["Si", 0.5027, 0.75, 0.1674], ["Ge", 0.7472, 0.5, 0.1674], ["Si", 0.1223, 0.125, 0.1255], ["Ge", 0.3778, 0.375, 0.1255], ["Si", 0.1223, 0.625, 0.1255], ["Ge", 0.3778, 0.875, 0.1255], ["Si", 0.6223, 0.125, 0.1255], ["Ge", 0.8778, 0.375, 0.1255], ["Si", 0.6223, 0.625, 0.1255], ["Ge", 0.8778, 0.875, 0.1255], ["Si", 0.0045, 0.002, 0.0833], ["Ge", 0.2442, 0.2516, 0.0829], ["Si", 0.0021, 0.5017, 0.0842], ["Ge", 0.2557, 0.7383, 0.0837], ["Si", 0.4982, 0.0049, 0.0843], ["Ge", 0.7511, 0.2465, 0.0844], ["Si", 0.506, 0.4969, 0.0819], ["Ge", 0.7482, 0.7465, 0.0833], ["Si", 0.0979, 0.3579, 0.0443], ["Ge", 0.381, 0.1331, 0.0399], ["Si", 0.1229, 0.865, 0.0462], ["Ge", 0.3836, 0.6141, 0.0373], ["Si", 0.6251, 0.3641, 0.0416], ["Ge", 0.89, 0.1364, 0.0413], ["Si", 0.6128, 0.8692, 0.0459], ["Ge", 0.8828, 0.6294, 0.0401], ["Si", 0.935, 0.2518, 0.9801], ["Ge", 0.2675, 0.9704, 0.0075], ["Si", 0.0355, 0.7294, 0.0002], ["Ge", 0.2183, 0.4911, 0.0045], ["Si", 0.5331, 0.2229, 0.9961], ["Ge", 0.7352, 0.0087, 0.0111], ["Si", 0.4902, 0.7686, 0.9988], ["Ge", 0.7695, 0.4774, 0.0031], ["Si", 0.5869, 0.5989, 0.9363], ["O", 0.1061, 0.8654, 0.7983], ["O", 0.3004, 0.7301, 0.9128], ["O", 0.0547, 0.8731, 0.5671], ["O", 0.8434, 0.5761, 0.5983], ["Si", 0.3349, 0.7456, 0.5084], ["O", 0.4847, 0.9597, 0.9135], ["O", 0.3648, 0.6808, 0.6691], ["Hf", 0.9695, 0.7104, 0.5924], ["O", 0.7938, 0.9568, 0.964], ["Hf", 0.8672, 0.5133, 0.7736], ["O", 0.5659, 0.978, 0.8392], ["Si", 0.6723, 0.4767, 0.8658], ["O", 0.4349, 0.5671, 0.7358], ["O", 0.743, 0.1511, 0.7715], ["O", 0.5698, 0.7285, 0.9594], ["O", 0.6718, 0.8371, 0.7558], ["O", 0.1043, 0.5919, 0.905], ["O", 0.6675, 0.3617, 0.7295], ["O", 0.0339, 0.6134, 0.5369], ["Hf", 0.6619, 0.098, 0.5012], ["O", 0.5254, 0.0401, 0.6171], ["Hf", 0.2465, 0.1008, 0.8381], ["Si", 0.8103, 0.059, 0.9297], ["O", 0.4363, 0.931, 0.6824], ["O", 0.2357, 0.9013, 0.6266], ["O", 0.0695, 0.2331, 0.9632], ["O", 0.3786, 0.8912, 0.4298], ["O", 0.8818, 0.3422, 0.7879], ["O", 0.7112, 0.5958, 0.7471], ["O", 0.4986, 0.2679, 0.9509], ["O", 0.6226, 0.1102, 0.9911], ["O", 0.8377, 0.1896, 0.9496], ["O", 0.3017, 0.6368, 0.5379], ["O", 0.1349, 0.4066, 0.5481], ["Si", 0.4728, 0.1441, 0.587], ["O", 0.2573, 0.1219, 0.8981], ["O", 0.9872, 0.4966, 0.7313], ["Si", 0.4815, 0.2917, 0.9026], ["O", 0.621, 0.4648, 0.6109], ["O", 0.4857, 0.2709, 0.612], ["O", 0.2465, 0.7316, 0.4692], ["O", 0.2738, 0.7879, 0.7476], ["O", 0.8652, 0.1673, 0.841], ["O", 0.4526, 0.3738, 0.7908], ["O", 0.2061, 0.1884, 0.4618], ["Hf", 0.3031, 0.5504, 0.9053], ["O", 0.6308, 0.6006, 0.8892], ["O", 0.8743, 0.1496, 0.6927], ["O", 0.2317, 0.4404, 0.9526], ["O", 0.5581, 0.145, 0.5468], ["Si", 0.7506, 0.7939, 0.651], ["O", 0.727, 0.743, 0.8351], ["O", 0.6692, 0.9105, 0.661], ["O", 0.4757, 0.7364, 0.4963], ["O", 0.7202, 0.7425, 0.4635], ["O", 0.0646, 0.8146, 0.8742], ["Si", 0.9395, 0.0479, 0.8545], ["O", 0.338, 0.5096, 0.8431], ["O", 0.3695, 0.4737, 0.6001], ["O", 0.0169, 0.0369, 0.4612], ["O", 0.238, 0.4675, 0.7777], ["Hf", 0.897, 0.7594, 0.8308], ["O", 0.856, 0.9081, 0.4257], ["O", 0.9995, 0.2566, 0.4968], ["O", 0.3489, 0.3492, 0.8975], ["O", 0.8627, 0.7672, 0.5408], ["O", 0.8929, 0.3924, 0.9817], ["Si", 0.7628, 0.7345, 0.7404], ["Hf", 0.9586, 0.921, 0.5177], ["Hf", 0.3255, 0.6438, 0.7852], ["O", 0.0121, 0.7758, 0.9535], ["O", 0.5553, 0.5078, 0.4607], ["Hf", 0.5774, 0.47, 0.7632], ["O", 0.6466, 0.6138, 0.5531], ["O", 0.1385, 0.9504, 0.7184], ["O", 0.7169, 0.2285, 0.4666], ["Hf", 0.6192, 0.6372, 0.496], ["O", 0.129, 0.2475, 0.7111], ["O", 0.8847, 0.9342, 0.8307], ["Si", 0.1986, 0.9107, 0.7621], ["Si", 0.8637, 0.1991, 0.7937], ["O", 0.1349, 0.6258, 0.9941], ["O", 0.8799, 0.3813, 0.431], ["O", 0.8817, 0.7181, 0.7698], ["O", 0.9772, 0.1307, 0.7714], ["O", 0.6646, 0.6936, 0.6298], ["O", 0.3352, 0.1065, 0.5769], ["O", 0.9649, 0.5676, 0.8212], ["O", 0.9849, 0.7799, 0.4795], ["Si", 0.5529, 0.9968, 0.6622], ["Hf", 0.1884, 0.2739, 0.9208], ["O", 0.4745, 0.7065, 0.8048], ["O", 0.0734, 0.491, 0.4572], ["Si", 0.6978, 0.585, 0.5976], ["Hf", 0.2183, 0.5378, 0.5761], ["Hf", 0.2922, 0.8401, 0.6768], ["O", 0.6941, 0.0683, 0.9007], ["O", 0.1179, 0.6333, 0.6136], ["Hf", 0.1404, 0.4145, 0.7288], ["O", 0.5844, 0.1096, 0.6915], ["O", 0.9259, 0.025, 0.9022], ["Hf", 0.9705, 0.4871, 0.875], ["Hf", 0.7153, 0.1959, 0.7156], ["O", 0.6891, 0.5244, 0.9599], ["O", 0.207, 0.9833, 0.9589], ["O", 0.8, 0.7468, 0.6947], ["Si", 0.9279, 0.6761, 0.5082], ["O", 0.0785, 0.0719, 0.8437], ["O", 0.8072, 0.0141, 0.5185], ["O", 0.8061, 0.4357, 0.8793], ["O", 0.3728, 0.3697, 0.4361], ["Si", 0.5622, 0.0415, 0.8831], ["O", 0.8564, 0.5542, 0.496], ["O", 0.2585, 0.2713, 0.8218], ["O", 0.2452, 0.4957, 0.6923], ["O", 0.5626, 0.0173, 0.4599], ["O", 0.2177, 0.6941, 0.829], ["O", 0.0807, 0.3503, 0.8826], ["Si", 0.089, 0.1477, 0.4872], ["Hf", 0.2212, 0.9681, 0.5696], ["O", 0.5813, 0.3751, 0.8821], ["Si", 0.1728, 0.8244, 0.8407], ["O", 0.8726, 0.8207, 0.6273], ["Hf", 0.0069, 0.4342, 0.5089], ["Si", 0.3247, 0.3948, 0.8125], ["O", 0.3095, 0.8715, 0.5319], ["Hf", 0.0283, 0.108, 0.7171], ["O", 0.2726, 0.0186, 0.782], ["O", 0.3836, 0.8629, 0.9839], ["Si", 0.4865, 0.4145, 0.6206], ["Si", 0.0272, 0.7163, 0.91], ["Hf", 0.3192, 0.9067, 0.9203], ["O", 0.9024, 0.671, 0.8891], ["O", 0.2748, 0.9149, 0.8574], ["O", 0.1078, 0.0605, 0.5266], ["O", 0.4693, 0.4496, 0.6693], ["O", 0.489, 0.1674, 0.8765], ["O", 0.4538, 0.541, 0.9361], ["Hf", 0.5995, 0.8297, 0.81], ["O", 0.6748, 0.4872, 0.816], ["Si", 0.3813, 0.5492, 0.6887]]}, "structure_after_r2scan": {"lattice_angstrom": [[11.106, 0.0, 0.0], [0.0, 11.106, 0.0], [0.0, 0.0, 33.181]], "sites_fractional": [["Si", 0.9725, 0.9887, 0.4144], ["Ge", 0.2656, 0.2665, 0.4168], ["Si", 0.9879, 0.4743, 0.4159], ["Ge", 0.2713, 0.7809, 0.417], ["Si", 0.4911, 0.9797, 0.4174], ["Ge", 0.7646, 0.2796, 0.4177], ["Si", 0.4773, 0.4675, 0.4215], ["Ge", 0.7661, 0.7819, 0.4137], ["Si", 0.1233, 0.3729, 0.3745], ["Ge", 0.3879, 0.1276, 0.378], ["Si", 0.1193, 0.8792, 0.3774], ["Ge", 0.3825, 0.6239, 0.3808], ["Si", 0.6166, 0.3779, 0.3766], ["Ge", 0.8784, 0.1374, 0.3756], ["Si", 0.6187, 0.8758, 0.3731], ["Ge", 0.8869, 0.63, 0.3792], ["Si", 0.0051, 0.2514, 0.3328], ["Ge", 0.249, 0.005, 0.3361], ["Si", 0.0054, 0.7511, 0.3347], ["Ge", 0.2502, 0.5049, 0.3357], ["Si", 0.5049, 0.2505, 0.334], ["Ge", 0.748, 0.0052, 0.3345], ["Si", 0.5005, 0.7453, 0.3343], ["Ge", 0.7488, 0.5057, 0.3366], ["Si", 0.1223, 0.125, 0.2929], ["Ge", 0.3778, 0.375, 0.2929], ["Si", 0.1223, 0.625, 0.2929], ["Ge", 0.3778, 0.875, 0.2929], ["Si", 0.6223, 0.125, 0.2929], ["Ge", 0.8778, 0.375, 0.2929], ["Si", 0.6223, 0.625, 0.2929], ["Ge", 0.8778, 0.875, 0.2929], ["Si", 0.0027, 0.0, 0.251], ["Ge", 0.2472, 0.25, 0.251], ["Si", 0.0027, 0.5, 0.251], ["Ge", 0.2472, 0.75, 0.251], ["Si", 0.5027, 0.0, 0.251], ["Ge", 0.7472, 0.25, 0.251], ["Si", 0.5027, 0.5, 0.251], ["Ge", 0.7472, 0.75, 0.251], ["Si", 0.1223, 0.375, 0.2092], ["Ge", 0.3778, 0.125, 0.2092], ["Si", 0.1223, 0.875, 0.2092], ["Ge", 0.3778, 0.625, 0.2092], ["Si", 0.6223, 0.375, 0.2092], ["Ge", 0.8778, 0.125, 0.2092], ["Si", 0.6223, 0.875, 0.2092], ["Ge", 0.8778, 0.625, 0.2092], ["Si", 0.0027, 0.25, 0.1674], ["Ge", 0.2472, 0.0, 0.1674], ["Si", 0.0027, 0.75, 0.1674], ["Ge", 0.2472, 0.5, 0.1674], ["Si", 0.5027, 0.25, 0.1674], ["Ge", 0.7472, 0.0, 0.1674], ["Si", 0.5027, 0.75, 0.1674], ["Ge", 0.7472, 0.5, 0.1674], ["Si", 0.1223, 0.125, 0.1255], ["Ge", 0.3778, 0.375, 0.1255], ["Si", 0.1223, 0.625, 0.1255], ["Ge", 0.3778, 0.875, 0.1255], ["Si", 0.6223, 0.125, 0.1255], ["Ge", 0.8778, 0.375, 0.1255], ["Si", 0.6223, 0.625, 0.1255], ["Ge", 0.8778, 0.875, 0.1255], ["Si", 0.0024, 0.0026, 0.0832], ["Ge", 0.2436, 0.2534, 0.0833], ["Si", 0.0028, 0.5013, 0.0841], ["Ge", 0.2548, 0.7384, 0.0839], ["Si", 0.4978, 0.0044, 0.0838], ["Ge", 0.7499, 0.2461, 0.0842], ["Si", 0.5047, 0.4968, 0.0823], ["Ge", 0.748, 0.7466, 0.0837], ["Si", 0.0912, 0.3508, 0.0443], ["Ge", 0.3767, 0.1327, 0.0389], ["Si", 0.119, 0.8632, 0.046], ["Ge", 0.3798, 0.6107, 0.0371], ["Si", 0.6211, 0.3628, 0.0414], ["Ge", 0.883, 0.1311, 0.0401], ["Si", 0.6107, 0.8655, 0.0455], ["Ge", 0.8787, 0.6271, 0.0396], ["Si", 0.9221, 0.2449, 0.9799], ["Ge", 0.2619, 0.9691, 0.008], ["Si", 0.0325, 0.7259, 0.0003], ["Ge", 0.2112, 0.4887, 0.0074], ["Si", 0.5308, 0.2211, 0.9957], ["Ge", 0.7292, 0.003, 0.0097], ["Si", 0.486, 0.765, 0.9997], ["Ge", 0.7646, 0.4745, 0.0032], ["Si", 0.5812, 0.5951, 0.9368], ["O", 0.107, 0.8707, 0.797], ["O", 0.2942, 0.7234, 0.9138], ["O", 0.0478, 0.8807, 0.5655], ["O", 0.8279, 0.5903, 0.5978], ["Si", 0.3252, 0.7536, 0.5061], ["O", 0.4793, 0.9558, 0.914], ["O", 0.3512, 0.6955, 0.6673], ["Hf", 0.9575, 0.7214, 0.5909], ["O", 0.7839, 0.9534, 0.9615], ["Hf", 0.8486, 0.5092, 0.7725], ["O", 0.5485, 0.9678, 0.839], ["Si", 0.6659, 0.4732, 0.8657], ["O", 0.4225, 0.5725, 0.7316], ["O", 0.7432, 0.1526, 0.7685], ["O", 0.5624, 0.7252, 0.9594], ["O", 0.6642, 0.8446, 0.7589], ["O", 0.0972, 0.5871, 0.9048], ["O", 0.6736, 0.3806, 0.7352], ["O", 0.0195, 0.6184, 0.536], ["Hf", 0.6568, 0.1046, 0.4991], ["O", 0.5197, 0.06, 0.6162], ["Hf", 0.2458, 0.1034, 0.8403], ["Si", 0.8008, 0.0564, 0.9277], ["O", 0.4333, 0.9498, 0.6812], ["O", 0.2268, 0.9193, 0.6264], ["O", 0.0559, 0.2239, 0.9622], ["O", 0.3753, 0.8993, 0.4285], ["O", 0.8859, 0.3394, 0.786], ["O", 0.6996, 0.609, 0.7459], ["O", 0.5003, 0.2657, 0.9497], ["O", 0.6188, 0.1079, 0.9902], ["O", 0.8264, 0.1869, 0.9474], ["O", 0.2852, 0.6444, 0.5345], ["O", 0.1129, 0.4098, 0.5464], ["Si", 0.4649, 0.1568, 0.5838], ["O", 0.2486, 0.1262, 0.8993], ["O", 0.9697, 0.5014, 0.73], ["Si", 0.4746, 0.2882, 0.9019], ["O", 0.6021, 0.4853, 0.6084], ["O", 0.4741, 0.2871, 0.6067], ["O", 0.2353, 0.7481, 0.4674], ["O", 0.2779, 0.7939, 0.7477], ["O", 0.863, 0.1633, 0.8384], ["O", 0.438, 0.3969, 0.7911], ["O", 0.2055, 0.1934, 0.4612], ["Hf", 0.2948, 0.5427, 0.9078], ["O", 0.6226, 0.5957, 0.8891], ["O", 0.874, 0.1676, 0.6926], ["O", 0.2253, 0.4347, 0.9547], ["O", 0.5517, 0.1539, 0.5443], ["Si", 0.7432, 0.81, 0.6513], ["O", 0.7185, 0.7474, 0.8372], ["O", 0.6653, 0.9303, 0.6596], ["O", 0.465, 0.7391, 0.4934], ["O", 0.7121, 0.752, 0.4624], ["O", 0.0592, 0.8062, 0.8722], ["Si", 0.9374, 0.0451, 0.8532], ["O", 0.3131, 0.507, 0.8458], ["O", 0.3495, 0.4852, 0.5958], ["O", 0.0176, 0.0382, 0.4596], ["O", 0.2219, 0.4733, 0.7774], ["Hf", 0.8896, 0.7556, 0.8313], ["O", 0.852, 0.9147, 0.4252], ["O", 0.9926, 0.2601, 0.4923], ["O", 0.3421, 0.3456, 0.8982], ["O", 0.8538, 0.7774, 0.5395], ["O", 0.8836, 0.3868, 0.9807], ["Si", 0.756, 0.745, 0.7412], ["Hf", 0.9529, 0.9283, 0.5151], ["Hf", 0.3185, 0.6431, 0.782], ["O", 0.0085, 0.7732, 0.9531], ["O", 0.5544, 0.5124, 0.46], ["Hf", 0.5651, 0.4912, 0.7646], ["O", 0.6341, 0.639, 0.5527], ["O", 0.1476, 0.9593, 0.718], ["O", 0.7147, 0.2369, 0.4664], ["Hf", 0.6128, 0.6456, 0.4945], ["O", 0.1229, 0.2571, 0.7109], ["O", 0.8865, 0.9302, 0.8288], ["Si", 0.2036, 0.9169, 0.7624], ["Si", 0.8645, 0.1968, 0.7914], ["O", 0.1308, 0.6223, 0.9924], ["O", 0.8749, 0.3917, 0.4314], ["O", 0.873, 0.7204, 0.7705], ["O", 0.9776, 0.1267, 0.769], ["O", 0.6548, 0.7104, 0.6309], ["O", 0.3282, 0.1151, 0.5745], ["O", 0.9498, 0.5622, 0.8203], ["O", 0.9752, 0.7837, 0.4781], ["Si", 0.5493, 0.0171, 0.661], ["Hf", 0.1778, 0.2736, 0.9231], ["O", 0.4825, 0.674, 0.7999], ["O", 0.0648, 0.501, 0.457], ["Si", 0.6827, 0.6046, 0.5969], ["Hf", 0.1968, 0.5466, 0.5716], ["Hf", 0.2876, 0.8591, 0.6758], ["O", 0.6866, 0.0649, 0.8973], ["O", 0.104, 0.6409, 0.6116], ["Hf", 0.1252, 0.4251, 0.7278], ["O", 0.5848, 0.1309, 0.6898], ["O", 0.9177, 0.0223, 0.9005], ["Hf", 0.9627, 0.4838, 0.8745], ["Hf", 0.7151, 0.2155, 0.7151], ["O", 0.6862, 0.5224, 0.9593], ["O", 0.2021, 0.9782, 0.9589], ["O", 0.7915, 0.7677, 0.6959], ["Si", 0.9154, 0.6829, 0.5071], ["O", 0.0768, 0.0706, 0.8432], ["O", 0.8028, 0.0219, 0.5166], ["O", 0.7988, 0.4304, 0.8792], ["O", 0.37, 0.377, 0.436], ["Si", 0.5523, 0.0364, 0.8823], ["O", 0.8396, 0.5622, 0.4958], ["O", 0.2518, 0.2705, 0.8192], ["O", 0.2271, 0.5122, 0.692], ["O", 0.5623, 0.0222, 0.4575], ["O", 0.2265, 0.7049, 0.8269], ["O", 0.0755, 0.3498, 0.8829], ["Si", 0.0858, 0.1526, 0.4849], ["Hf", 0.2136, 0.9767, 0.5674], ["O", 0.572, 0.3697, 0.8785], ["Si", 0.1693, 0.8291, 0.8401], ["O", 0.8662, 0.8324, 0.6274], ["Hf", 0.9891, 0.4369, 0.5058], ["Si", 0.308, 0.3998, 0.813], ["O", 0.3053, 0.8778, 0.5318], ["Hf", 0.0279, 0.1145, 0.7146], ["O", 0.2799, 0.0197, 0.784], ["O", 0.3799, 0.8602, 0.9848], ["Si", 0.4682, 0.4298, 0.6161], ["Si", 0.0221, 0.7122, 0.9099], ["Hf", 0.3158, 0.8975, 0.9225], ["O", 0.8962, 0.6673, 0.8894], ["O", 0.2679, 0.9171, 0.8601], ["O", 0.1019, 0.069, 0.5255], ["O", 0.4472, 0.46, 0.6647], ["O", 0.4779, 0.1623, 0.8755], ["O", 0.4495, 0.5349, 0.9365], ["Hf", 0.5865, 0.8191, 0.8108], ["O", 0.6739, 0.4901, 0.8158], ["Si", 0.3646, 0.5617, 0.6855]]}, "definitions": "The barrier for holes is the channel's valence edge less the insulator's, and that for electrons is the insulator's conduction edge less the channel's. By our own rule, the glass's valence edge passes over one filled level for every 20 anions, which in oxides usually puts it 0.2 to 0.7 eV under the highest, and with nitrogen can put it further. Its conduction edge passes over up to as many empty levels that are spread over fewer than ten atoms.", "run_times": ["r²SCAN and HSE06 on the channel's crystal in our DFT code (8 atoms): 40 s on 16 vCPUs (AMD EPYC).", "melt, quench and vibrations of the glass with PET-MAD, 6 runs (108 atoms): 848 to 2,033 s each on 4 vCPUs (AMD EPYC, Intel Xeon).", "r²SCAN relaxation of the glass in our DFT code, 6 runs (108 atoms): 125 to 521 s each on 16 vCPUs (AMD EPYC, Intel Xeon).", "levels of the glass in our DFT code, once with HSE06 and twice with dielectric-dependent PBE0, 6 runs (108 atoms): 339 to 556 s each on 16 vCPUs (AMD EPYC).", "melt and quench of the insulator on the channel with PET-MAD, 10 runs (230 atoms): 612 to 1,210 s each on 16 vCPUs (AMD EPYC, Intel Xeon).", "r²SCAN relaxation of the stack in our DFT code, 10 runs (230 atoms): 181 to 719 s each on 16 vCPUs (AMD EPYC, Intel Xeon)."]}